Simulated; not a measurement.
{"formula": "FePtAl2", "space_group": "Fm-3m", "property": "optical response and colour of a metal", "method": {"name": "r²SCAN", "program": "dft", "known_error": "In our tests on 21 metals, its reflectance near 633 nm missed the measured one by 4 percentage points in the median, but by 19 to 28 in copper, TiN and AuAl₂, and in an earlier test by 38 in VN."}, "notes": ["The spectrum is that of independent particles, without local fields or spin–orbit coupling. The free electrons' damping isn't calculated, but taken as 0.1 eV. The transitions between bands are smeared by 0.1 eV, and their lifetimes, which would smooth peaks and dips, are left out.", "A reflectance is a flat surface's at normal incidence, and the colour is that of its mirror reflection in daylight. They and ε are means over polarisations. The film is free-standing and has that mean ε, and the sunlight is AM1.5G. The sphere is far smaller than the wavelength, and a value for a range is a mean over photon energy.", "These are the figures of the magnetic order that is given, and can change much with that order. The plasma energy and colour can be far off if the moments are false. Its magnetic order, with its orbitals, has less symmetry than the structure, and so adds to any difference between polarisations. Domains, or warmth, would average that part out.", "The lowest plasmon is taken as the first energy at which ε₁ rises through zero with an ε₂ under 2, or under 5 if that zero is sharp. The strongest peak of energy loss can lie far higher. Over 8 eV ε₁ often grazes zero, so the plasmon can be many eV wide, and another zero could have counted. Its energy hasn't been tested against measurement.", "The remaining notes are on the crystal's structure and ground state.", "r²SCAN puts the magnetic metals Cr, Fe and Co too low in energy beside many of their compounds, so one that has been made can seem unstable, most of all where that element is among its competing phases.", "r²SCAN can give a metal moments that are too large, or that the real one lacks, and can choose the wrong order."], "caution": "The crystal's structure or ground state is in some doubt; see the notes after the results.", "structure": {"cell": {"a": 5.956}, "sites": [["Fe", "4a", 0, 0, 0], ["Pt", "4b", 0.5, 0.5, 0.5], ["Al", "8c", 0.25, 0.25, 0.25]], "relaxed_in": "r²SCAN", "starting_structure": "a calculated one from the Alexandria database"}, "values": {"unscreened_plasma_energy_of_free_electrons_eV": 2.8, "lowest_plasmon_eV": 21.4, "interband_onset_eV": null, "reflectance_percent": {"450 nm": 51, "550 nm": 59, "633 nm": 59, "650 nm": 60}, "permittivity_at_633_nm": {"ε1": -3.7, "ε2": 23}, "interband_ε2": {"0.5 eV": 51, "0.75 eV": 45, "1 eV": 38, "1.25 eV": 33, "1.5 eV": 28, "2 eV": 22, "3 eV": 7.7, "5 eV": 8.1}, "plasmonic_quality_−ε1/ε2_at_633_nm": 0.16, "colour_CIELAB": {"L*": 81, "a*": -2, "b*": 8, "C*": 8}, "sunlight_absorbed_by_an_opaque_piece_percent": 42, "daylight_through_a_10_nm_film_percent": 24, "width_of_hyperbolic_range_eV": null, "absorption_of_a_small_sphere_in_water_um2_per_um3": {"400 to 700 nm": 21, "700 to 1350 nm": 4.5}, "mean_interband_ε2_from_800_to_2500_nm": 38}, "ground_state": {"method": "r²SCAN", "program": "dft", "energy_above_hull_meV_per_atom": 75, "magnetic_order": "antiferromagnetic"}, "notes_on_the_results": {"notes": ["The free electrons' plasma energy is 2.80 eV (2.8 at 32° from a, 2.8 at 32° from b and 2.7 along c). The mean ε₁ first rises through zero at 0.56 eV, but with an ε₂ of 53 that is too damped to count as a plasmon. The lowest zero that is sharp, or has little loss, is the plasmon at 21.40 eV.", "Up to 8 eV, the mean ε₂ of the transitions between bands has a local peak of 9.0 at 6.2 eV. It is already over 1 at 0.3 eV, the lowest energy that is looked at, so no onset is given. A clear window, in which it stays under 1 just above the plasmon, is looked for only where the plasmon lies under 5 eV.", "At 633 nm, by axis, ε is −6.2 + 22i along b, −6.2 + 22i along a and 1.4 + 25i along c. Depending on the polarisation, the reflectance runs from 56 to 61%, a contrast of 5 points.", "Between 0.5 and 5 eV, a small sphere of it in water absorbs with its most prominent peak at 2.92 eV, where its cross-section for each volume is 37 μm² per μm³ and ε is −0.43 + 6.7i for the polarisation that absorbs most. By 5 eV that cross-section has risen further, to 45. The sphere's plasmon needs ε₁ near −3.5 and a small ε₂.", "From 0.85 eV to 2.03 eV, ε₁ is negative for one polarisation and positive for another, and that is the widest of several such stretches. But to count as hyperbolic it has to be larger in size than ε₂ in both, and no such range is 0.05 eV wide. Within that stretch it comes nearest at 1.80 eV, where ε is −3.7 + 26i along b and 3.4 + 26i along c.", "The order of its spins splits polarisations that the structure makes alike, so its contrast between polarisations and any hyperbolic range may owe something to that order, and aren't given as values.", "The remaining notes are on the crystal's structure and ground state.", "Learned potentials relaxed some other structures of this formula and put them higher, and DFT didn't calculate them, so one may still be lower.", "In its magnetic order, a distortion strains the crystal by up to 1.7%, which is averaged out in the structure that is given."]}, "run_times": {"this_property": ["r²SCAN single point with independent-particle optics (16 atoms, 432 k-points, 188 bands, k·p interpolation between the k-points, spin-polarised): 70 s on 16 vCPUs (AMD EPYC)."]}}